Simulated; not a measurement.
{"formula": "CuCr2Se4", "space_group": "Fd-3m", "property": "orbital make-up of the electronic states", "method": {"name": "r²SCAN, with Löwdin's projections of the states", "program": "our DFT code", "known_error": "In our tests on 61 crystals, our DFT code and VASP agreed within 0.05 eV on a centre and 1 point on a share nine times in ten, but another choice of orbitals often changes a share by 10 to 60% of itself, and typically moves a centre by 0.1 eV, or by 0.3 for an early metal's d and 0.7 for a metal's p."}, "notes": ["Our DFT code projects the states on free atoms' orbitals, made orthogonal by Löwdin's method, and our own script averages over energy, so counts and shares are approximate.", "A shell's centre is the mean energy of the middle 80% of its filled states, over all its element's atoms, and its marks are the means around their 10% and 90% points. Its count includes its share of the bonds, so a formally empty shell has one too.", "Energies are from the Fermi level, and states are counted down to −12 eV, or −17 for Cr 3d and Se 4p. A shell may have gaps between its marks, so its centre is a mean and needn't be a level. Weight in a distant band can pull a mark far out, and the centre too.", "Densities of states are of both spins, and are converged to about 5%, except beside narrow peaks and in dips. Those at the Fermi level are averaged over about 0.1 eV, so beside a steep edge they take in its tail.", "The rest of the states lies in shells that aren't named, such as most elements' outer s, or in no orbital, as between the atoms. Most metals' empty p shells aren't projected on, so their neighbours' counts and shares take in part of that weight.", "These states are calculated without spin–orbit coupling, which would split Se 4p.", "The remaining notes are on the crystal's structure and ground state.", "Without a U, r²SCAN can turn an insulating sulfide or selenide with moments into a metal, as r²SCAN did GaV₄S₈ in our tests, though most such metals had no gap in HSE06 either.", "r²SCAN can give a metal moments that are too large, or that the real one lacks, and can choose the wrong order."], "structure": {"origin_choice": 2, "cell": {"a": 10.375}, "sites": [["Cu", "8a", 0.125, 0.125, 0.125], ["Cr", "16d", 0.5, 0.5, 0.5], ["Se", "32e", 0.2571, 0.2571, 0.2571]], "relaxed_in": "r²SCAN", "starting_structure": "a measured one from the Crystallography Open Database"}, "values": {"filled_shells": {"Cu 3d": {"electrons_per_atom": 9.6, "centre_eV": -2.26, "lower_mark_eV": -3.7, "upper_mark_eV": -1.0}, "Cr 3d": {"electrons_per_atom": 4.8, "centre_eV": -2.13, "lower_mark_eV": -4.8, "upper_mark_eV": -0.9}, "Se 4p": {"electrons_per_atom": 4.6, "centre_eV": -3.08, "lower_mark_eV": -5.1, "upper_mark_eV": -0.9}}, "states_at_the_fermi_level_per_eV_per_atom": 0.34, "mean_states_per_eV_per_atom_in_ranges_from_the_fermi_level": {"−1.5 to 0 eV": 0.95, "−0.3 to 0 eV": 0.26, "0 to 0.3 eV": 0.33, "0 to 1.5 eV": 0.13}, "shares_at_the_fermi_level_percent": {"Se 4p": 64, "Cr 3d": 19, "Cu 3d": 13, "the rest": 3}, "states_at_the_fermi_level_per_eV_per_atom_of_its_element": {"Cu 3d": 0.31, "Cr 3d": 0.22, "Se 4p": 0.38}}, "ground_state": {"method": "r²SCAN", "program": "our DFT code", "energy_above_hull_meV_per_atom": 0, "magnetic_order": "ferromagnetic"}, "notes_on_the_results": {"notes": ["Within 1.5 eV of the Fermi level the density of states, per eV and atom and averaged over about 0.1 eV, is highest (1.96) at −1.35 eV. It stays above half of that from −1.68 to −0.83 eV. Unaveraged, it is under 0.002, as in a gap or a very light band, from about +0.67 to +1.17 eV."]}, "run_times": {"this_property": ["Our DFT code, r²SCAN single point with density of states (14 atoms, 6×6×6 k-mesh, 11×11×11 k-mesh for the density of states, spin-polarised): 41 s on 16 vCPUs (AMD EPYC)."]}}